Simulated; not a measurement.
{"formula": "SrCaSn", "space_group": "Pnma", "property": "point defect", "of": {"defect": "Sn vacancy"}, "method": {"name": "HSE06 supercell at one k-point, with the atoms held where r²SCAN left them after a search in PBEsol, and corrected for its size", "program": "VASP 6.6.1, with our DFT code for the band gap and the permittivities, our DFT code for the step to the valence-band top, and pydefect 0.10.1 for the correction", "known_error": "Seven anion vacancies' levels were 0.5 eV from measured ones on average. Any check of this hybrid's levels against measurement, here or in the notes, used r²SCAN's step from the supercell's highest filled level to the valence-band top. None was repeated with the hybrid's own step, which is used here. That step is calculated in our DFT code, and is taken to be the same in VASP."}, "notes": ["Charges from +4 to 0 were calculated, in a supercell of 48 atoms whose images lie 12.8 Å apart. There, at one mean-value k-point, away from Γ, VASP relaxed ten defect structures with PBEsol, and then, with r²SCAN, the best at each charge that the defect held. A relaxation stops, often at its first step in the second functional, once it is predicted to gain under 4 meV more in the first or 8 meV in the second, and that gain is counted. One that runs out of steps may have up to 50 meV left. The size correction (after Kumagai and Oba) uses a static permittivity of 22 to 23 by axis."], "caution": "Some of these results are doubtful; see the notes after them.", "structure": {"cell": {"a": 8.455, "b": 5.17, "c": 9.609}, "sites": [["Sr", "4c", 0.0211, 0.25, 0.1821], ["Ca", "4c", 0.1488, 0.25, 0.5714], ["Sn", "4c", 0.2652, 0.25, 0.8916]], "relaxed_in": "r²SCAN", "starting_structure": "a measured one from the Crystallography Open Database"}, "values": {"host_band_gap_eV": 0.67, "stable_charges": [2, 1, 0], "further_charges_may_be_stable": true, "transition_levels": [{"charges": "+2/+1", "above_valence_band_eV": 0.48, "below_conduction_band_eV": 0.19}, {"charges": "+1/0", "above_valence_band_eV": null, "below_conduction_band_eV": null}]}, "ground_state": {"method": "r²SCAN", "program": "our DFT code", "energy_above_hull_meV_per_atom": 0, "magnetic_order": "none"}, "notes_on_the_results": {"notes": ["VASP then ran HSE06 on four of the defect's structures and on the perfect cell, with the atoms held. Those are the states that were stable in r²SCAN or might become so, and the hybrid hasn't tested any other charge. The valence-band top is the perfect cell's highest level, moved by HSE06's own step from its k-point to the true top, and the gap of 0.7 eV is HSE06's by our DFT code. These values leave out spin–orbit coupling, which narrows the ground state's gap by 0.04 eV. The step from the perfect cell's highest filled level to the valence-band top is 0.12 eV, by two HSE06 runs in our DFT code on r²SCAN's structures: the perfect supercell at its one k-point, and the crystal's own cell on a k-mesh. Having only one k-point shifts that level, usually downwards through the exact exchange, and counting the step from it cancels that error.", "As the Fermi level rises through the gap, the defect's charge goes from +2 to +1, then 0. (+2/+1) lies 0.48 eV above the valence-band top and 0.19 eV below the conduction-band bottom. (+1/0) isn't settled: at a charge of 0, a further electron may well be held like the one before it, but this method can't show by how much. It isn't known whether the defect can turn negative.", "Counting from the valence-band top, the study from r²SCAN's energies, in the same gap, has (+2/+1) at 0.39 eV; (+1/0) not settled.", "At a charge of +2, its 4 nearest Ca (at first 3.19 to 3.26 Å away) move by under 0.05 Å on average, and its 5 nearest Sr (at first 3.47 to 3.74 Å away) move about 0.15 Å outwards. At a charge of +1, with one unpaired electron and 64% of the atoms' spin on three Sr and three Ca, its 4 nearest Ca (at first 3.19 to 3.26 Å away) move about 0.1 Å inwards, and its 5 nearest Sr (at first 3.47 to 3.74 Å away) move about 0.15 Å outwards.", "These further numbers aren't settled. By HSE06's own states, at +3, +2, +1 and 0, (+1/0) lies 0.07 eV inside the conduction band. The energy of so spread an electron depends on the cell. At its one k-point, the perfect crystal's lowest empty level lies 0.40 eV above the conduction-band bottom, and the electron gains up to 0.08 eV by exchange with itself.", "The remaining notes are on the crystal's structure and ground state.", "At its size, the gap in r²SCAN is typically 20 to 40% too narrow, by our tests, and can be under half the real one."]}, "run_times": {"this_property": ["Our DFT code, r²SCAN single point, 2 runs (12 atoms): 11 s (24 k-points) and 19 s (90 k-points) on 4 vCPUs (AMD EPYC).", "Our DFT code, HSE06 single point with band energies (12 atoms, 54 k-points, bands at 4 k-points): 2.5 min on 32 vCPUs (AMD EPYC).", "Our DFT code, r²SCAN single point with band energies (12 atoms, 54 k-points, bands at 4 k-points): 13 s on 4 vCPUs (AMD EPYC).", "Our DFT code, r²SCAN DFPT Γ-point phonons, permittivity and Born charges with their ground state (12 atoms, 90 k-points, further k-points of its own for the field's response): 2.3 min on 16 vCPUs (AMD EPYC).", "pydefect, finite-size charge corrections, 13 runs: 2 to 3 s each on 4 vCPUs, summing to 29 s.", "Our DFT code, HSE06 single point of the perfect supercell for the step to the valence-band top (48 atoms, 1 k-point): 22 s on 16 vCPUs (Intel Xeon).", "Our DFT code, HSE06 single point with band edges for the step to the valence-band top (12 atoms, 45 k-points): 22 s on 16 vCPUs (Intel Xeon).", "Its runs, timed or not, include those on the perfect crystal, and the semilocal search for the defect's structures."]}}